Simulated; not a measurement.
{"formula": "Ag2Pd3O8", "space_group": "C2/m", "property": "magnetic ground state among collinear orders", "method": {"name": "r²SCAN", "program": "dft", "known_error": "On oxides and halides that come out as metals without a U in our tests, it told rightly whether a magnet has a net moment or is an antiferromagnet in 25 of 44, and gave moments to 32 of 38 that have no magnetic order. Its competing phases and elements may have used any of our builds. Put on one zero, their energies agreed within 0.13 meV per atom in nine of ten, but about one magnetic run in fifty ended in another state."}, "notes": ["The moments are spins alone, and a site's is that within a sphere whose radius is about 0.4 of its atom's shortest bond.", "A label such as O2 counts that element's sites, in the structure's order.", "Without a U, r²SCAN can turn an insulating oxide or halide with moments into a metal.", "r²SCAN can give a metal moments that are too large, or that the real one lacks, and can choose the wrong order."], "caution": "Some of these results are doubtful; see the notes after them.", "structure": {"cell": {"a": 10.709, "b": 6.099, "c": 5.164, "beta": 106.54}, "sites": [["Ag", "4i", 0.2837, 0, 0.8847], ["Pd", "2a", 0, 0, 0], ["Pd", "4h", 0, 0.2541, 0.5], ["O", "4i", 0.0989, 0, 0.3934], ["O", "4i", 0.397, 0, 0.5753], ["O", "8j", 0.1124, 0.2215, 0.8801]], "relaxed_in": "r²SCAN", "starting_structure": "a calculated one from the Alexandria database"}, "values": {"magnetic_order": "ferromagnetic", "kind_of_order_is_decided_in_this_method": false, "net_moment_μB_per_formula_unit": 0.19, "magnetisation_T": 0.014, "site_moments_μB": {"O2": 0.05}, "spin_polarisation_at_fermi_level_percent": -11, "list_of_orders": [{"order": "parallel spins", "energy_meV_per_magnetic_atom": 0}, {"order": "no moments", "energy_meV_per_magnetic_atom": 0.2}]}, "ground_state": {"method": "r²SCAN", "program": "dft", "energy_above_hull_meV_per_atom": 63}, "notes_on_the_results": {"notes": ["By their coarse meshes of k-points, the list's energies can be several meV off.", "The polarisation is averaged over about 0.1 eV, and is negative since it favours the minority spin.", "The magnetic order is undecided, since the lowest states are too close to rank with confidence. The values are for one of them.", "No state is clearly lower than this one, of those found from eight collinear starts. The list's distances and energies, per magnetic atom, are from rougher runs with fewer k-points, on the structure relaxed from parallel spins. With the full k-points, and relaxed only where that promised a gain, the best other state lies 0.3 meV per magnetic atom higher. One rougher run, whose opposed spins are slight within the atomic spheres, ended 0.3 meV per magnetic atom below parallel spins, and isn't counted among the other states. The atoms that count as magnetic here are 1/4 of the O."]}}